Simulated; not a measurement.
{"formula": "CaAg6F8", "space_group": "R-3", "property": "relaxed structure and formation energy", "method": {"name": "r²SCAN", "program": "dft", "known_error": "On oxides and halides in our tests, it missed measured formation enthalpies by 0.07 eV per atom and volumes by 1% on average. Its competing phases and elements may have used any of our builds. Put on one zero, their energies agreed within 0.13 meV per atom in nine of ten, but about one magnetic run in fifty ended in another state."}, "notes": ["The hull is built from a list of measured and predicted phases of these elements, in the same method. Most of those were relaxed by a learned potential and then loosely by DFT, which in a few left the potential's cell as it was.", "In our tests the cohesive energies of 22 transition metals missed by 0.4 eV per atom on average, and a compound carries its elements' errors in proportion.", "A label such as F1 counts that element's sites, in the structure's order.", "The formation energy is relative to fcc Ag, fcc Ca and F₂ molecules.", "Our list of phases has no other structure of this formula, so none was compared.", "r²SCAN puts Cu's and Ag's filled d levels too high, so such a compound's gap is typically 1 to 2 eV too narrow, and can close."], "caution": "Some of these results are doubtful; see the notes after them.", "values": {"formation_energy_eV_per_atom": -1.713, "energy_above_hull_meV_per_atom": 63, "cohesive_energy_eV_per_atom": 3.47, "band_gap_eV": 1.16, "gap_is_direct": false, "least_direct_gap_eV": 1.17, "density_g_per_cm3": 6.38, "volume_Å3_per_atom": 14.56, "magnetic_order": "none", "dimensions_of_bonding": 3, "is_polar": false, "nearest_neighbours_Å": {"Ag–F": 2.25, "Ca–F": 2.35}, "neighbours": {"Ag": "5 F at 2.25 to 2.77 Å and 3 Ag (1 at 3.00 and 2 at 3.08 Å) [1 more F at 3.22 Å]", "Ca": "8 F (6 at 2.35 and 2 at 2.42 Å) [CaF₈ cube]", "F1": "3 Ag at 2.25 Å and 1 Ca at 2.42 Å", "F2": "4 Ag at 2.33 to 2.77 Å and 1 Ca at 2.35 Å"}, "shortest_distances_of_other_pairs_Å": {"Ag–Ca": 3.63}, "lowest_mixture_of_other_formulas": [{"formula": "AgF", "space_group": "P6_3/mmc", "share_of_atoms": 0.8, "formation_energy_eV_per_atom": -1.159, "structure_is_from": "our own calculations"}, {"formula": "CaF2", "space_group": "Fm-3m", "share_of_atoms": 0.2, "formation_energy_eV_per_atom": -4.245, "structure_is_from": "the Materials Project"}], "energy_above_that_mixture_meV_per_atom": 63}, "structure": {"cell": {"a": 9.761, "c": 7.941}, "sites": [["Ag", "18f", -0.006, 0.2221, 0.3642], ["Ca", "3a", 0, 0, 0], ["F", "6c", 0, 0, 0.3049], ["F", "18f", 0.0472, 0.8031, 0.1074]], "relaxed_in": "r²SCAN", "before_relaxation": {"source": "a calculated one from the Alexandria database", "space_group": "R-3", "cell": {"a": 9.705, "c": 8.665}, "sites": [["Ag", "18f", 0.0019, 0.2241, 0.3752], ["Ca", "3a", 0, 0, 0], ["F", "6c", 0, 0, 0.2872], ["F", "18f", 0.0497, 0.7984, 0.1]]}}, "notes_on_the_results": {"notes": ["DFT reaches this structure both by itself and after a learned potential has taken the relaxation's first steps. No distortion of lower symmetry was looked for, except any that an order of spins or orbitals brings, so the crystal may be unstable against one.", "In a separate calculation of its elastic constants at 0 K, a strain lowered the structure's energy, so it came out mechanically unstable. These values are for it undistorted.", "Through its 5 F, Ag shares edges with 3 Ag and 2 Ca, and corners with 8 Ag (Ag–F–Ag 79 to 158°) and 1 Ca. Through its 8 F, Ca shares edges with 12 Ag, and corners with 6 Ag.", "The AgF in the mixture lies 20 meV per atom below a measured form, which is in space group Fm-3m (COD 9008598).", "No lower state came from starting with parallel or opposed spins.", "The band gap is indirect, from a point near k = (0.4, −0.07, 0.12) to Γ. At their nearest, the two edges' k-points lie 0.29 Å⁻¹ apart. The least direct gap lies at Γ. Here k is in the reciprocal axes of the conventional cell."]}, "run_times": {"relaxation_and_ground_state": ["The learned potential PET-MAD, first guess at the structure, which DFT may not use (15 atoms): 17 s on 4 vCPUs (Intel Xeon).", "r²SCAN single point, 5 runs (15 atoms): from 8 s (28 k-points, light settings) to 22 s (54 k-points, spin-polarised) on 4 vCPUs (AMD EPYC), summing to 80 s.", "r²SCAN relaxation, 3 runs (15 atoms): from 9 s (28 k-points, 2 steps) to 23 s (54 k-points, 6 steps) on 4 vCPUs (AMD EPYC), summing to 48 s.", "r²SCAN single point with band energies (15 atoms, 54 k-points, bands at 71 k-points): 9 s on 16 vCPUs (AMD EPYC).", "r²SCAN single point with band energies (15 atoms, 54 k-points, bands at 18 k-points): 15 s on 4 vCPUs (AMD EPYC).", "Together these used 13 vCPU-minutes."]}}